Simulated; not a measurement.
{"formula": "CsYCo2Br8", "space_group": "C2/m", "property": "magnetic ground state among collinear orders", "method": {"name": "r²SCAN+U+rVV10 (U = 2.3 eV on Co)", "program": "dft", "known_error": "On oxides and halides with a U in our tests, it told rightly whether a magnet has a net moment or is an antiferromagnet in 158 of 184, missed measured ordered moments by 0.3 μB on average, and gave an order to 10 of 11 that really have none. Its competing phases and elements may have used any of our builds. Put on one zero, their energies agreed within 0.13 meV per atom in nine of ten, but about one magnetic run in fifty ended in another state."}, "notes": ["The moments are spins alone, and a site's is that within a sphere whose radius is about 0.4 of its atom's shortest bond.", "A label such as Br1 counts that element's sites, in the structure's order.", "In our tests on five chlorides and bromides, the gap in r²SCAN with a U was up to 1.5 eV too narrow."], "caution": "Some of these results are doubtful; see the notes after them.", "structure": {"cell": {"a": 10.993, "b": 7.597, "c": 10.036, "beta": 101.59}, "sites": [["Cs", "2a", 0, 0, 0], ["Y", "2c", 0, 0, 0.5], ["Co", "4i", 0.397, 0, 0.7105], ["Br", "4i", 0.2509, 0, 0.4929], ["Br", "4i", 0.3227, 0, 0.9143], ["Br", "8j", 0.041, 0.2535, 0.7072]], "relaxed_in": "r²SCAN+U+rVV10 (U = 2.3 eV on Co)", "starting_structure": "a calculated one from the Alexandria database"}, "values": {"magnetic_order": "antiferromagnetic", "kind_of_order_is_decided_in_this_method": true, "net_moment_μB_per_formula_unit": 0.0, "site_moments_μB": {"Co": [2.59, -2.59], "Br1": [0.03, -0.03], "Br2": [0.05, -0.05], "Br3": [0.03, -0.03]}, "list_of_orders": [{"order": "spins opposed in all of the Co–Co pairs at 5.18 Å, none at 5.80 Å and all at 6.10 Å", "energy_meV_per_magnetic_atom": -0.7}, {"order": "the ground state's order (spins opposed in all of the Co–Co pairs at 5.18 Å, all at 5.80 Å and all at 6.10 Å)", "energy_meV_per_magnetic_atom": -0.7}, {"order": "spins opposed in none of the Co–Co pairs at 5.18 Å, none at 5.80 Å and half at 6.10 Å", "energy_meV_per_magnetic_atom": -0.6}, {"order": "spins opposed in none of the Co–Co pairs at 5.18 Å, all at 5.80 Å and half at 6.10 Å", "energy_meV_per_magnetic_atom": -0.6}, {"order": "parallel spins", "energy_meV_per_magnetic_atom": 0}]}, "ground_state": {"method": "r²SCAN+U+rVV10", "program": "dft", "energy_above_hull_meV_per_atom": 78}, "notes_on_the_results": {"notes": ["By their coarse meshes of k-points, the list's energies can be several meV off.", "The lowest orders that were compared lie within 1 meV per magnetic atom of each other, so in this method the crystal would order only below about 10 K, if at all, unless other pairs of spins couple more strongly.", "Spins are opposed in all of the Co–Co pairs at 5.18 Å and in all at 5.80 Å. The spins form alternating (001) layers, 4.1 to 5.7 Å apart.", "This is the lowest state found from 18 collinear starts. The list's distances and energies, per Co, are from rougher runs with fewer k-points, on the structure relaxed from parallel spins. With the full k-points, and relaxed only where that promised a gain, this state lies 0.6 meV per Co below parallel spins. Relaxing this order promised next to no gain, so its structure is the one to which the parallel start relaxed. The list leaves out further states, from −0.5 up.", "The electrons with a U may settle in several states, and this is the lowest that a search found in this cell."]}}